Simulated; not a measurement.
{"material": "NiAl(110) on W-ended W₂B(001) (CuAl₂ structure)", "family": "metal films on borides", "design": {"metal": "NiAl(110)", "substrate": "W2B(001):W"}, "interface": "NiAl(110) on W-ended W₂B(001) (CuAl₂ structure)", "metal_structure": "caesium chloride", "model": "A clean film on a clean face, at 0 K. It is strained to a common cell with at least six of its atoms to a layer, and never to a smaller one or a multiple of that, even where the two lattices match, so it usually meets the face at many different sites. The work of adhesion is the work to part them, or twice the metal's surface energy if that is less. The contact angle follows from it by the Young–Dupré equation.", "method": "r²SCAN+rVV10 with PAW at 450 eV, in the DFT code. The learned potential PET-MAD searched for the face's reconstruction and the film's placing, and DFT relaxed the lowest that it found, with the ceramic's lower half held and the film's outer layers rigid. There is no dipole correction. Each material's crystal and surface energy, and an insulator's band edges, were calculated once beforehand, and aren't among this design's timed runs.", "check_against_measurements": {"summary": "The work of adhesion was compared with published wetting, mostly read at second hand (Samsonov 1973, Passerone 2006 and 2007, and others). Nearly all is of liquid drops, whose works were divided by 0.78, the median ratio of the liquids' measured tensions to the calculated surface energies. On 18 pairs, changes were 1.21 J/m² off, against 1.36 for predicting none. All 18 were calculated to wet fully, though 13 were measured at over 90°, perhaps on oxidised faces. Each value is then twice the metal's surface energy, whatever the substrate. With one disputed pair, Cu on TiB₂, the method is no better than predicting no change. The height is unchecked. Those pairs are all on TiB₂, ZrB₂ and HfB₂, so the other borides are unchecked, as are films of Sb, Bi and compounds.", "properties": {"work of adhesion": {"bar": "missed, with an error in a change of 1.21 J/m² where at most 0.45 was allowed, and 55% of signs right where 80% were needed", "least_change_taken_as_resolved": "1.3 J/m²"}}}, "warnings": ["This face's ending names its highest atoms, or an ionic crystal's highest cation, which needn't make up its whole outer plane.", "The film is perfectly ordered, and none of its elements is let gather at a face. Its contact angle is only formal."], "work_of_adhesion_J_per_m2": 4.0, "work_to_part_J_per_m2": 4.42, "work_to_part_before_sides_relax_J_per_m2": 4.85, "work_to_part_by_PET_MAD_J_per_m2": 3.99, "contact_angle_degrees": 0, "metal_surface_energy_J_per_m2": 2.0, "ceramic_surface_energy_mean_of_both_faces_J_per_m2": 3.58, "first_layer_above_highest_ceramic_atom_angstrom": 2.19, "first_layer_to_nearest_ceramic_atom": {"Al–W": {"least_angstrom": 2.66, "mean_angstrom": 2.69}, "Al–B": {"least_angstrom": 3.36, "mean_angstrom": 3.69}, "Ni–W": {"least_angstrom": 2.44, "mean_angstrom": 2.49}, "Ni–B": {"least_angstrom": 3.68, "mean_angstrom": 3.77}}, "in_the_top_angstrom_of_a_cell_of_the_bare_face": "4 W and 1 B", "area_angstrom2": 92.4, "film_principal_strains": [0.0303, -0.0286], "angle_as_laid_between_film_shortest_in_plane_bond_and_face_shortest_repeat_degrees": 33.7, "k_mesh": [5, 2, 1], "crystals": ["W₂B is indexed in I4/mcm, with a = 5.551 Å, c = 4.748 Å, as DFT relaxed it. It started from the Crystallography Open Database's entry 1511333, which PET-MAD relaxed first.", "NiAl is indexed in Pm-3m, with a = 2.857 Å, as DFT relaxed it. It started from the Crystallography Open Database's entry 9008802, which PET-MAD relaxed first."], "structure_relaxed_by_PET_MAD": {"cell_angstrom": [[5.551, 0.0, 0.0], [0.0, 16.652, 0.0], [0.0, 0.0, 27.203]], "elements": ["W", "W", "W", "W", "W", "W", "W", "W", "W", "W", "W", "W", "B", "B", "B", "B", "B", "B", "W", "W", "W", "W", "W", "W", "W", "W", "W", "W", "W", "W", "B", "B", "B", "B", "B", "B", "W", "W", "W", "W", "W", "W", "W", "W", "W", "W", "W", "W", "B", "B", "B", "B", "B", "B", "W", "W", "W", "W", "W", "W", "W", "W", "W", "W", "W", "W", "B", "B", "B", "B", "B", "B", "Al", "Al", "Al", "Al", "Al", "Al", "Al", "Al", "Ni", "Ni", "Ni", "Ni", "Ni", "Ni", "Ni", "Ni", "Al", "Al", "Al", "Al", "Al", "Al", "Al", "Al", "Ni", "Ni", "Ni", "Ni", "Ni", "Ni", "Ni", "Ni", "Al", "Al", "Al", "Al", "Al", "Al", "Al", "Al", "Ni", "Ni", "Ni", "Ni", "Ni", "Ni", "Ni", "Ni", "Al", "Al", "Al", "Al", "Al", "Al", "Al", "Al", "Ni", "Ni", "Ni", "Ni", "Ni", "Ni", "Ni", "Ni"], "positions_angstrom": [[4.524, 14.868, 13.342], [4.461, 3.792, 13.319], [4.73, 9.218, 13.36], [1.026, 12.877, 13.345], [0.854, 1.9, 13.359], [1.092, 7.306, 13.324], [1.682, 15.629, 13.324], [1.752, 4.547, 13.347], [1.922, 10.221, 13.357], [3.863, 12.118, 13.318], [3.594, 0.891, 13.361], [3.801, 6.537, 13.342], [2.772, 13.876, 12.206], [2.72, 2.744, 12.168], [2.843, 8.364, 12.213], [-0.066, 16.693, 12.215], [0.004, 5.549, 12.211], [0.058, 11.07, 12.172], [1.878, 12.043, 10.979], [1.779, 0.944, 11.002], [1.853, 6.491, 10.978], [3.677, 15.715, 10.987], [3.703, 4.618, 10.978], [3.768, 10.153, 11.006], [4.624, 12.942, 10.977], [4.558, 1.824, 11.005], [4.649, 7.387, 10.986], [0.921, 14.816, 10.978], [0.897, 3.717, 10.98], [0.997, 9.271, 11.003], [-0.022, -0.003, 9.791], [0.002, 5.553, 9.773], [0.024, 11.1, 9.813], [2.775, 13.878, 9.779], [2.753, 2.774, 9.818], [2.799, 8.323, 9.795], [4.608, 14.82, 8.586], [4.608, 3.718, 8.586], [4.608, 9.269, 8.586], [0.943, 12.934, 8.586], [0.943, 1.833, 8.586], [0.943, 7.384, 8.586], [1.833, 15.71, 8.586], [1.833, 4.608, 8.586], [1.833, 10.159, 8.586], [3.718, 12.044, 8.586], [3.718, 0.943, 8.586], [3.718, 6.494, 8.586], [2.775, 13.877, 7.439], [2.775, 2.775, 7.439], [2.775, 8.326, 7.439], [0.0, 0.0, 7.448], [0.0, 5.551, 7.448], [0.0, 11.102, 7.448], [1.818, 12.063, 6.24], [1.818, 0.961, 6.24], [1.818, 6.512, 6.24], [3.733, 15.691, 6.24], [3.733, 4.589, 6.24], [3.733, 10.14, 6.24], [4.59, 12.92, 6.24], [4.59, 1.819, 6.24], [4.59, 7.369, 6.24], [0.961, 14.834, 6.24], [0.961, 3.732, 6.24], [0.961, 9.283, 6.24], [0.0, 16.652, 5.51], [0.0, 5.55, 5.51], [0.0, 11.101, 5.51], [2.776, 13.877, 5.5], [2.776, 2.775, 5.5], [2.776, 8.326, 5.5], [5.753, 20.161, 15.597], [5.604, 16.041, 15.55], [5.502, 11.653, 15.526], [5.346, 24.211, 15.595], [8.378, 19.976, 15.529], [8.531, 15.884, 15.598], [8.127, 11.832, 15.596], [8.275, 24.374, 15.544], [6.968, 22.312, 15.616], [7.166, 17.83, 15.588], [6.913, 13.979, 15.619], [6.711, 9.508, 15.588], [4.123, 22.057, 15.617], [4.409, 18.206, 15.579], [4.204, 13.731, 15.617], [3.928, 9.877, 15.585], [5.551, 22.173, 17.639], [5.645, 18.009, 17.645], [5.556, 13.844, 17.654], [5.459, 9.683, 17.643], [8.325, 22.171, 17.653], [8.424, 18.007, 17.64], [8.33, 13.845, 17.64], [8.236, 9.685, 17.645], [7.003, 20.106, 17.655], [7.0, 15.927, 17.611], [6.88, 11.782, 17.651], [6.883, 24.255, 17.609], [4.221, 20.094, 17.608], [4.226, 15.902, 17.661], [4.111, 11.768, 17.608], [4.104, 24.233, 17.657], [5.554, 20.088, 19.683], [5.554, 15.925, 19.683], [5.554, 11.762, 19.683], [5.554, 24.251, 19.683], [8.33, 20.088, 19.683], [8.33, 15.925, 19.683], [8.33, 11.762, 19.683], [8.33, 24.251, 19.683], [6.942, 22.17, 19.683], [6.942, 18.006, 19.683], [6.942, 13.843, 19.683], [6.942, 9.68, 19.683], [4.166, 22.17, 19.683], [4.166, 18.006, 19.683], [4.166, 13.843, 19.683], [4.166, 9.68, 19.683], [5.554, 22.17, 21.703], [5.554, 18.006, 21.703], [5.554, 13.843, 21.703], [5.554, 9.68, 21.703], [8.33, 22.17, 21.703], [8.33, 18.006, 21.703], [8.33, 13.843, 21.703], [8.33, 9.68, 21.703], [6.942, 20.088, 21.703], [6.942, 15.925, 21.703], [6.942, 11.762, 21.703], [6.942, 24.251, 21.703], [4.166, 20.088, 21.703], [4.166, 15.925, 21.703], [4.166, 11.762, 21.703], [4.166, 24.251, 21.703]]}, "structure_relaxed_by_DFT": {"cell_angstrom": [[5.551, 0.0, 0.0], [0.0, 16.652, 0.0], [0.0, 0.0, 27.203]], "elements": ["W", "W", "W", "W", "W", "W", "W", "W", "W", "W", "W", "W", "B", "B", "B", "B", "B", "B", "W", "W", "W", "W", "W", "W", "W", "W", "W", "W", "W", "W", "B", "B", "B", "B", "B", "B", "W", "W", "W", "W", "W", "W", "W", "W", "W", "W", "W", "W", "B", "B", "B", "B", "B", "B", "W", "W", "W", "W", "W", "W", "W", "W", "W", "W", "W", "W", "B", "B", "B", "B", "B", "B", "Al", "Al", "Al", "Al", "Al", "Al", "Al", "Al", "Ni", "Ni", "Ni", "Ni", "Ni", "Ni", "Ni", "Ni", "Al", "Al", "Al", "Al", "Al", "Al", "Al", "Al", "Ni", "Ni", "Ni", "Ni", "Ni", "Ni", "Ni", "Ni", "Al", "Al", "Al", "Al", "Al", "Al", "Al", "Al", "Ni", "Ni", "Ni", "Ni", "Ni", "Ni", "Ni", "Ni", "Al", "Al", "Al", "Al", "Al", "Al", "Al", "Al", "Ni", "Ni", "Ni", "Ni", "Ni", "Ni", "Ni", "Ni"], "positions_angstrom": [[4.497, 14.869, 13.322], [4.454, 3.796, 13.296], [4.737, 9.208, 13.372], [1.054, 12.876, 13.323], [0.824, 1.892, 13.37], [1.099, 7.303, 13.297], [1.678, 15.629, 13.298], [1.725, 4.549, 13.322], [1.96, 10.213, 13.37], [3.873, 12.124, 13.297], [3.583, 0.89, 13.373], [3.829, 6.545, 13.322], [2.774, 13.876, 12.145], [2.699, 2.733, 12.203], [2.856, 8.368, 12.211], [-0.082, 16.697, 12.225], [0.002, 5.549, 12.148], [0.079, 11.056, 12.214], [1.871, 12.034, 10.954], [1.76, 0.946, 11.001], [1.855, 6.508, 10.959], [3.682, 15.72, 10.957], [3.698, 4.593, 10.959], [3.79, 10.153, 11.002], [4.629, 12.919, 10.96], [4.538, 1.826, 11.002], [4.647, 7.393, 10.955], [0.92, 14.836, 10.96], [0.905, 3.708, 10.954], [1.015, 9.273, 11.001], [-0.024, 0.012, 9.782], [0.0, 5.551, 9.798], [0.024, 11.089, 9.786], [2.775, 13.878, 9.803], [2.752, 2.762, 9.792], [2.8, 8.338, 9.788], [4.608, 14.82, 8.586], [4.608, 3.718, 8.586], [4.608, 9.269, 8.586], [0.943, 12.934, 8.586], [0.943, 1.833, 8.586], [0.943, 7.384, 8.586], [1.833, 15.71, 8.586], [1.833, 4.608, 8.586], [1.833, 10.159, 8.586], [3.718, 12.044, 8.586], [3.718, 0.943, 8.586], [3.718, 6.494, 8.586], [2.775, 13.877, 7.439], [2.775, 2.775, 7.439], [2.775, 8.326, 7.439], [0.0, 0.0, 7.448], [0.0, 5.551, 7.448], [0.0, 11.102, 7.448], [1.818, 12.063, 6.24], [1.818, 0.961, 6.24], [1.818, 6.512, 6.24], [3.733, 15.691, 6.24], [3.733, 4.589, 6.24], [3.733, 10.14, 6.24], [4.59, 12.92, 6.24], [4.59, 1.819, 6.24], [4.59, 7.369, 6.24], [0.961, 14.834, 6.24], [0.961, 3.732, 6.24], [0.961, 9.283, 6.24], [0.0, 16.652, 5.51], [0.0, 5.55, 5.51], [0.0, 11.101, 5.51], [2.776, 13.877, 5.5], [2.776, 2.775, 5.5], [2.776, 8.326, 5.5], [5.746, 20.14, 15.599], [5.605, 16.045, 15.516], [5.5, 11.683, 15.512], [5.356, 24.247, 15.599], [8.379, 20.004, 15.508], [8.524, 15.921, 15.599], [8.134, 11.812, 15.599], [8.274, 24.375, 15.514], [6.925, 22.326, 15.563], [7.143, 17.865, 15.585], [6.957, 13.998, 15.564], [6.734, 9.541, 15.582], [4.173, 22.061, 15.563], [4.374, 18.19, 15.583], [4.154, 13.736, 15.565], [3.957, 9.866, 15.584], [5.552, 22.185, 17.614], [5.638, 18.021, 17.624], [5.554, 13.858, 17.593], [5.465, 9.695, 17.623], [8.326, 22.184, 17.593], [8.415, 18.021, 17.622], [8.328, 13.858, 17.615], [8.242, 9.695, 17.623], [7.007, 20.117, 17.637], [6.989, 15.934, 17.586], [6.873, 11.792, 17.638], [6.891, 24.26, 17.586], [4.211, 20.113, 17.586], [4.232, 15.92, 17.638], [4.118, 11.786, 17.587], [4.097, 24.247, 17.637], [5.552, 20.097, 19.652], [5.552, 15.934, 19.652], [5.552, 11.771, 19.652], [5.552, 24.26, 19.652], [8.328, 20.097, 19.652], [8.328, 15.934, 19.652], [8.328, 11.771, 19.652], [8.328, 24.26, 19.652], [6.94, 22.178, 19.652], [6.94, 18.015, 19.652], [6.94, 13.852, 19.652], [6.94, 9.689, 19.652], [4.164, 22.178, 19.652], [4.164, 18.015, 19.652], [4.164, 13.852, 19.652], [4.164, 9.689, 19.652], [5.552, 22.178, 21.673], [5.552, 18.015, 21.673], [5.552, 13.852, 21.673], [5.552, 9.689, 21.673], [8.328, 22.178, 21.673], [8.328, 18.015, 21.673], [8.328, 13.852, 21.673], [8.328, 9.689, 21.673], [6.94, 20.097, 21.673], [6.94, 15.934, 21.673], [6.94, 11.771, 21.673], [6.94, 24.26, 21.673], [4.164, 20.097, 21.673], [4.164, 15.934, 21.673], [4.164, 11.771, 21.673], [4.164, 24.26, 21.673]]}, "work_of_adhesion_is_capped": "The calculated work to part is larger than the metal's own work of cohesion, so the work of adhesion is the latter. The work to part is the interface's, and a margin of under about 0.1 J/m² doesn't settle which would break first.", "run_times": ["search of a film's placings with PET-MAD (136 atoms): 79 s on 16 vCPUs (AMD EPYC).", "r²SCAN+rVV10 relaxation of a slab, 5 runs (64 to 136 atoms): 53 to 930 s each on 16 vCPUs (AMD EPYC, Intel Xeon)."]}